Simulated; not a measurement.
{"title": "A matched pair for the selective deposition of Ru: Ru(C₆H₆)(chd), with no inhibitor, on TiN(100) and on SiO₂", "precursor": "Ru(C₆H₆)(chd) [(benzene)(1,3-cyclohexadiene)ruthenium]", "co-reactant": "H₂ [hydrogen]", "series": ["Selective deposition: Ru(C₆H₆)(chd) [(benzene)(1,3-cyclohexadiene)ruthenium], with no inhibitor, on two surfaces. The first is each member in turn, and the second is amorphous SiO₂ with 4.1 OH per nm²", "Selective deposition: each precursor, with no inhibitor, on two surfaces. The first is bare TiN(100), and the second is amorphous SiO₂ with 4.1 OH per nm²"], "method": "Plane-wave PAW DFT, on periodic slabs. Learned potentials quenched any glass and proposed the poses and paths, and r²SCAN+rVV10 refined the lowest, so it gives the structures, bond lengths and charges. The other functionals' energies are single points on those structures, with hybrids only where the slab has a gap. A lower pose or path may exist, and only a few sorts of first reaction were searched.", "known_errors": "Such calculations failed our test of whether they predict a measured selectivity. A kinetic rule, which we fixed beforehand, turned their energies into a call of growth on one surface, on the other, or with no selectivity. It was right for 22 of 50 published cases (44%), where always saying “no selectivity” is right for 25. Of the 25 selective cases it got 6 and had 3 backwards, and it called 9 of the other 25 selective. Where all the functionals agreed it was right for 19 of 38. On 24 further cases it got 11, as does that same guess. This tests the slabs, the energies and that rule together, and says nothing of any one energy's accuracy. The simpler comparisons of rates that are given here weren't tested themselves, and neither they nor the methods' agreement should be read as a forecast of whether or where a film grows. Each surface is one small, ideal patch, which is taken to stay as it is. A rate is that of the most reactive site that was found, however scarce, so a face with few such sites can seem as reactive as one with many. Steps, grain boundaries, dirt, later reactions, the precursor's decomposition in the gas and the growth of nuclei are left out, so a ratio of first steps' rates isn't a film's selectivity. This method's transition states missed our check against measurements: r²SCAN+rVV10 put 18 of 19, mostly of small molecules on silicon and metals, lower against the gas than experiments do, and was off by 0.38 eV on average (76% of their mean size, or 3.7 decades in a rate at 250 °C), and rev-vdW-DF2 by 0.30 eV (59%). A second check judged r²SCAN+rVV10's mean errors by pass marks that we fixed beforehand. Its measurements are mostly of small molecules, and its desorptions mostly of weakly bound ones, near 200 K. The 55 free-energy barriers to desorption from metals were 22% off, mostly too high, which passes, but is no better than guessing one value for all (rev-vdW-DF2 was 30% off, mostly too low, and misses). Without Au and Ag r²SCAN+rVV10's error is 32%, which would miss. The 31 on bare oxides and graphite were 18% off, which passes (rev-vdW-DF2 was 29% off, and misses). The 20 prefactors of desorption were 1.5 decades off, mostly too high, which only just passes, but is no better than guessing one value for all. The 16 free-energy barriers to a first reaction on metals were 26% off, mostly too low, which misses (rev-vdW-DF2 was 26% off, mostly too low, and misses). The 14 free-energy barriers to a layer's decomposition on metals were 51% off, mostly too high, which misses, and is no better than guessing one value for all (rev-vdW-DF2 was 50% off, and misses). The worst was four times too high, in a perfect layer that left its fragments no free site, and 3 more layers gave no value. The 10 chances that a precursor reacts at a collision were 4.2 decades off, too high in 8, which misses, and is no better than guessing one value for all (rev-vdW-DF2 was 4.0 decades off, too high in 8, and misses). About half of those references are our estimates from the dose that saturates a face, whereas the calculation is for its best site. The 12 chances that H₂ or CH₄ reacts at a collision with a metal were 1.6 decades off, too high in 12, which passes (rev-vdW-DF2 was 1.0 decades off, too high in 10, and passes). The 43 full layers' densities were 27% off, which misses. On metals the outcome was right for 42 of 43 molecules that react on heating, and 18 of 27 that leave whole, which misses. Another 5 of its slowest cases hadn't ended. No rate was checked for a precursor of Mo, Ru or Hf, on a native oxide, or for any precursor on a layer. The SiO₂ slab isn't in its lowest form. The values here count from the slab as it was prepared, unless they say otherwise.", "definitions": "Energies are electronic ones, in eV, with no zero-point term. A binding energy, a top and a reaction energy count from the surface and the molecule apart, and are negative where they lie lower. A reaction's top is its highest saddle, or what stands in for one, and its products may lie higher still. Its barrier is that top above the whole molecule's bound state, as it's given. No barrier was searched between that state and the gas or a path's start, so the desorption barrier is taken as the binding's size. A reaction's values are those of the site where its path was followed, and its product may lie lower at another. A table of the fastest reaction's rates takes each method's own fastest at each temperature. Where an earlier saddle is given, though, it does lie between the gas and the bound state, and the top is the highest after it. A star marks what is bound to the surface, and ·H a molecule or ligand that has taken up a hydrogen.", "rates": {"about": "Rates are by transition-state theory, from each named method's energies on r²SCAN+rVV10's structures, with a value for each temperature. The spread is the range of the methods' logarithms. rev-vdW-DF2 and optB88-vdW are close kin, so their agreement shows little. Gases are ideal, with their translation, rigid rotation, symmetry number and spin. Calculated vibrations are r²SCAN+rVV10's harmonic ones, of the whole molecule and of the surface's light atoms that it engages. A small imaginary one counts as real, and any under 50 cm⁻¹ is raised to that. Estimated vibrations come from a rule of ours, which turns a gas's rigid motions into soft vibrations and is fitted to calculated ones, so their prefactors are only typical ones. On 919 calculated states, most of them outside that fit, it misses the free energy's thermal part by 12% on average (about 13-fold in a rate at 280 °C), and by far more with bulky ligands, so it's shifted to match a like calculated state where there is one. Where H₂ meets a precursor's fragment, the estimate for a top or an added product is instead the median of the like calculated ones, which misses those by 7% on average. Every site is taken to cover 0.2 nm², to match the calculated one, to ignore its neighbours and to trap each molecule that strikes it while it's empty. Desorption follows from that by detailed balance. Where an earlier saddle lies between the gas and the bound molecule, desorption has to cross that too. “At once” marks a constant over kT/h, about 10¹³ s⁻¹, where this theory fails and no spread is given. A reaction's rate is how fast an unreacted site is converted for good, if that were its only reaction. A product can fall back until its by-product leaves, or until a further step uses it up, which is assumed to take a second. Only the time that a site spends unreacted is counted, so a rate can exceed that step's. An H atom that splits off an arriving molecule on a metal is assumed not to return. The rate includes the wait for a molecule, so it can't exceed the collisions, and methods that all reach that limit may still differ on the barrier. Tunnelling, other conformers and a weakly bound molecule's free gliding are left out, so the spread isn't the whole error. These are single steps on an ideal face, and not rates of growth.", "celsius": [150, 250, 350], "pressures_Pa": {"precursor": 10, "co-reactant": 100}}, "surfaces": {"TiN(100)": {"is": "bare TiN(100)", "work_function_eV": {"r²SCAN+rVV10": 2.79}}, "SiO₂": {"is": "amorphous SiO₂ with 4.1 OH per nm²", "note": "This is one patch of 1.5 nm² of one glass, whose sites differ from each other and from other patches'. It has strained small rings, and hollows about 5 Å deep.", "slab's_band_edges_from_the_vacuum_eV": {"r²SCAN+rVV10": {"highest_filled": -8.15, "lowest_empty": -1.93}, "HSE06-D3(BJ)": {"highest_filled": -9.09, "lowest_empty": -1.75}}}}, "precursor_on_the_clean_surfaces": {"TiN(100)": {"cell": "1.16 nm², 104 atoms before the gas, 3×3 k-points and 510 eV", "doubts": ["Some of these results are doubtful; see the notes after them."], "whole_molecule": {"held_by": "1 bond between its Ru and the face's N, 1 bond between its H and the face's Ti and 2 bonds between its C and the face's Ti", "shortest_distances_Å": {"its Ru to the face's N": 2.07, "its H to the face's Ti": 1.95, "its C to the face's Ti": 2.53}, "its_most_stretched_bond": "Ru–C, by 78%", "bader_charge_of_the_bound_molecule_e": -0.66, "binding_energy_eV": {"rev-vdW-DF2": -0.9, "optB88-vdW": -1.15}, "vibrations": "calculated"}, "fastest_reaction_by_r²SCAN+rVV10_at_250_C": {"equation": "Ru(C₆H₆)(chd) → Ru(chd)* + C₆H₆*, and then C₆H₆ leaves to the gas", "doubts": ["Some of these results are doubtful; see the notes after them."], "sort": "scission of its Ru–C₆H₆ bond", "lengths_at_its_top_Å": {"Ru–C, parting": 2.79}, "barrier_eV": {"r²SCAN+rVV10": 0.23, "rev-vdW-DF2": 0.21, "optB88-vdW": 0.17, "spread": "0.06 eV (26%)"}, "reaction_energy_with_the_by_product_in_the_gas_eV": {"r²SCAN+rVV10": -0.97, "rev-vdW-DF2": -0.82, "optB88-vdW": -1.03, "spread": "0.21 eV (22%)"}, "desorption_barrier_of_the_by_product_eV": {"r²SCAN+rVV10": 0.9, "rev-vdW-DF2": 0.73, "optB88-vdW": 0.89, "spread": "0.17 eV (19%)"}, "vibrations": "calculated", "log10_prefactor_per_second_at_250_C": 13.7, "notes_on_the_results": {"doubts": ["Its path starts from a form in which a ring has slipped on its metal. The one way there that DFT traced has a saddle above the rest of its path, at about +0.16 eV in r²SCAN+rVV10. The bound molecule lies behind that too, so it counts in the rate from the gas, but not in the barrier from there. Another way might be lower.", "Its by-product was taken away and the rest relaxed. A short scan of any bond that held it met nothing harder than the reaction itself, but no saddle was searched for, so the rate is an upper limit."]}}, "notes_on_the_results": {"doubts": ["The bound molecule has a bond far longer than in the gas (Ru–C, by 78%), so it's only loosely called whole. Its binding, and the barriers that count from it, are those of a molecule that has already opened or partly come apart."]}}, "SiO₂": {"cell": "1.45 nm², 101 atoms before the gas, 1×1 k-points and 540 eV", "whole_molecule": {"held_by": "no bond or hydrogen bond, going by distances", "shortest_distances_Å": {"its C to the face's H": 2.11}, "bader_charge_of_the_bound_molecule_e": 0.08, "binding_energy_eV": {"r²SCAN+rVV10": -1.08, "rev-vdW-DF2": -0.96, "optB88-vdW": -1.28, "HSE06-D3(BJ)": -1.19, "ωB97M-V": -1.16, "spread": "0.32 eV (30%)"}, "vibrations": "calculated", "desorption": {"log10_prefactor_per_second_at_250_C": 17.9, "log10_rate_constant_per_second": {"r²SCAN+rVV10": [6.6, 8.8, 10.2], "rev-vdW-DF2": [8.0, 9.9, 11.2], "optB88-vdW": [4.2, 6.8, 8.6], "HSE06-D3(BJ)": [5.3, 7.7, 9.3], "ωB97M-V": [5.6, 8.0, 9.6], "spread": [3.8, 3.1, 2.6]}}}, "fastest_reaction_by_r²SCAN+rVV10_at_250_C": {"equation": "O–H* + Ru(C₆H₆)(chd) → O–Ru(C₆H₆)(chd·H)*", "doubts": ["Its top is the highest structure on the lowest way through all that DFT's search calculated, and may be no true saddle.", "Some of these results are doubtful; see the notes after them."], "sort": "addition of the face's O–H to its chd ligand and its Ru", "lengths_at_its_top_Å": {"O–H, parting": 1.34, "H–C, forming": 1.45, "Ru–O, forming": 3.23}, "bader_charge_of_the_gas's_atoms_at_its_end_e": 0.79, "barrier_eV": {"r²SCAN+rVV10": 0.31, "rev-vdW-DF2": 0.26, "optB88-vdW": 0.26, "HSE06-D3(BJ)": 0.36, "ωB97M-V": 0.37, "spread": "0.11 eV (35%)"}, "reaction_energy_eV": {"r²SCAN+rVV10": -1.37, "rev-vdW-DF2": -1.22, "optB88-vdW": -1.64, "HSE06-D3(BJ)": -1.33, "ωB97M-V": -1.46, "spread": "0.42 eV (31%)"}, "vibrations": "calculated", "log10_prefactor_per_second_at_250_C": 12.4, "notes_on_the_results": {"doubts": ["An approximate top stands in for its transition state, so its rate is rough. By r²SCAN+rVV10 at 250 °C its product mostly falls back, so its rate rests on the assumed further step, and would be higher if that is quicker."]}}, "other_reactions": [{"equation": "O–H* + Ru(C₆H₆)(chd) → O–Ru(chd)(C₆H₆·H)*", "doubts": ["Some of these results are doubtful; see the notes after them."], "r²SCAN+rVV10": {"reaction_energy_eV": -0.51}, "notes_on_the_results": {"doubts": ["At 250 °C its product mostly falls back.", "Another proposed path, which might be lower, came to nothing in DFT.", "A path with a saddle 0.33 eV lower was passed over, for its poorer product or its other stages.", "Its reaction energy is that of a lower form of the product, to which no way was calculated."]}}, {"equation": "Ru(C₆H₆)(chd) → Ru(C₆H₆)* + chd, with further changes of bonds", "doubts": ["Its rate, and any one energy for its whole equation, let the by-product leave as the product takes its settled form, which has more bonds to the face. No barrier to that was searched for, so the rate is an upper limit."], "r²SCAN+rVV10": {"reaction_energy_with_the_by_product_in_the_gas_eV": 1.05}, "notes_on_the_results": {"doubts": ["Bonds other than its own changed too, and the energies include that."]}}]}}, "co_reactant_on_the_clean_surface": {"TiN(100)": {"cell": "1.16 nm², 104 atoms before the gas, 3×3 k-points and 510 eV", "whole_molecule": {"held_by": "no bond or hydrogen bond, going by distances", "shortest_distances_Å": {"its H to the face's Ti": 2.24}, "bader_charge_of_the_bound_molecule_e": -0.02, "binding_energy_eV": {"r²SCAN+rVV10": -0.18, "rev-vdW-DF2": -0.12, "optB88-vdW": -0.13, "spread": "0.06 eV (33%)"}, "vibrations": "calculated", "desorption": {"log10_rate_constant_per_second": {"r²SCAN+rVV10": ["at once", "at once", "at once"], "rev-vdW-DF2": ["at once", "at once", "at once"], "optB88-vdW": ["at once", "at once", "at once"]}}}, "fastest_reaction_by_r²SCAN+rVV10_at_250_C": {"equation": "H₂ → H* + H*, on the face's metal atoms", "doubts": ["Some of these results are doubtful; see the notes after them."], "sort": "scission of its H–H bond on the face's metal atoms", "lengths_at_its_top_Å": {"H–H, parting": 1.4}, "bader_charge_of_the_gas's_atoms_at_its_end_e": -1.01, "barrier_eV": {"r²SCAN+rVV10": 1.18, "rev-vdW-DF2": 1.27, "optB88-vdW": 1.26, "spread": "0.09 eV (8%)"}, "top_eV": {"r²SCAN+rVV10": 1.01, "rev-vdW-DF2": 1.16, "optB88-vdW": 1.13, "spread": "0.15 eV (15%)"}, "reaction_energy_eV": {"r²SCAN+rVV10": 0.34, "rev-vdW-DF2": 0.64, "optB88-vdW": 0.52, "spread": "0.30 eV (88%)"}, "vibrations": "calculated", "log10_prefactor_per_second_at_250_C": 12.2, "notes_on_the_results": {"doubts": ["By r²SCAN+rVV10 at 250 °C its H could return within a second, so its rate holds only if that H is carried off."]}}, "log10_rate_of_the_fastest_reaction_per_site_per_second": {"r²SCAN+rVV10": [-7.3, -5.1, -3.6], "rev-vdW-DF2": [-9.1, -6.6, -4.8], "optB88-vdW": [-8.8, -6.3, -4.6], "spread": [1.8, 1.5, 1.2]}, "other_reactions": [{"equation": "H₂ → H* + H*, with one H going to the face's N", "r²SCAN+rVV10": {"top_eV": 0.68, "reaction_energy_eV": 0.59}, "notes_on_the_results": {"doubts": ["At 250 °C its product mostly falls back."]}}]}}, "comparison": {"about": "These are calculated steps on ideal slabs, and no forecast of whether or where a film grows, even where the methods agree. A rule that we built on such steps called 22 of 50 published cases of selective deposition rightly (44%), where always saying “no selectivity” gets 25. What follows comes from the same states as the rates above. The precursor's uptake is how often an empty site gains it for at least a second. Where the bound molecule stays that long, every collision is assumed to count, less any that a calculated saddle before that state turns back. Otherwise it's the collisions times the chance of its likeliest reaction that leaves its central atom there. It has a range where a product can fall back or carry that atom off, or where the whole molecule, if it ignored its neighbours, would fill most sites but leaves within a second, as the further step that uses that state up takes a second or no time. Where r²SCAN+rVV10 has a by-product leave within that second, its calculated exit is the further step, and gives no range.", "log10_of_the_precursor's_uptake_on_TiN(100)_over_that_on_SiO₂": {"r²SCAN+rVV10": ["-7.9 to -3.7", "-7.4 to -0.3", "-6.9 to 2.0"], "rev-vdW-DF2": ["-10.3 to -4.3", "-9.3 to -0.8", "-8.4 to 1.6"], "optB88-vdW": ["-6.9 to -5.8", "-6.6 to -2.0", "-6.3 to 0.6"], "spread": [3.4, 2.7, 2.1]}, "at_250_C": "By r²SCAN+rVV10, on TiN(100) the precursor is taken up by reacting (Ru(C₆H₆)(chd) → Ru(chd)* + C₆H₆*, and then C₆H₆ leaves to the gas), at about 10^-3 s⁻¹. On TiN(100) part of that reaction's way has no calculated top, so the rate may be too high. On TiN(100) that reaction may have an easier way than the one that is given, so the rate may be too low. On SiO₂ the precursor is taken up by reacting (O–H* + Ru(C₆H₆)(chd) → O–Ru(C₆H₆)(chd·H)*), at very roughly 10^-3 s⁻¹, or at very roughly 10^4 s⁻¹ if that product, which can fall back, is used up at once. On SiO₂ the top is approximate, so the rate is rough. On SiO₂ that reaction may have an easier way than the one that is given, so the rate may be too low. Its calculated uptake is left undecided between the two by r²SCAN+rVV10 and rev-vdW-DF2, but at least tenfold faster on SiO₂ by optB88-vdW."}, "run_times": {"about": "Measured hours of all the calculations that this pair draws on, most of which other records share. A card is a GPU.", "programs": ["dft", "dft", "PET-MAD-S 1.6.0", "dft-python", "simple-dftd3 1.7"], "r²SCAN+rVV10": {"core_hours": 1103.92, "card_hours": 1.29}, "rev-vdW-DF2": {"core_hours": 45.57}, "optB88-vdW": {"core_hours": 49.41}, "HSE06-D3(BJ)": {"core_hours": 22.27, "card_hours": 0.12}, "ωB97M-V": {"core_hours": 101.59, "card_hours": 0.22}, "searches, and other runs": {"core_hours": 350.11, "card_hours": 0.29}}}